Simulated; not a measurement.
{"formula": "AgFe3(SO4)2(OH)6", "space_group": "R-3m", "property": "effective masses", "method": {"name": "r²SCAN+U without spin–orbit coupling or phonons, as the bare bands' conductivity masses, averaged over each edge's carriers at 300 K", "program": "The DFT code and BoltzTraP2 26.3.1"}, "notes": ["A carrier's mass is the harmonic mean over directions.", "The distance to the next band is the least at one k-point, among the states within 0.1 eV of the edge.", "The masses are averaged over magnetic domains.", "The moments are held in their order, which a real crystal may have lost at 300 K. Another order, even of nearly the same energy, can halve or double a heavy mass.", "Values are capped at 50 mₑ. A heavier mass is only rough, and the interpolation's noise can make it far too light.", "These masses can depend strongly on the U, and with the same U two codes differed by a quarter in one of our tests. Real carriers in such a crystal may hop as small polarons, which are left out.", "The remaining notes are on the crystal's structure and ground state.", "In our tests on oxides, the gap in r²SCAN with a U missed measured ones by 0.5 eV on average, and was about as often too wide as too narrow.", "r²SCAN+U can choose the wrong magnetic order, or give one to a crystal that really has none."], "caution": "Some of these results are doubtful; see the notes after them.", "structure": {"cell": {"a": 7.374, "c": 16.433}, "sites": [["Ag", "3a", 0, 0, 0], ["Fe", "9d", 0.5, 0, 0.5], ["H", "18h", 0.1377, 0.8623, 0.5571], ["S", "6c", 0, 0, 0.3132], ["O", "6c", 0, 0, 0.4025], ["O", "18h", 0.1097, 0.8903, 0.7166], ["O", "18h", 0.1252, 0.8748, 0.1325]], "relaxed_in": "r²SCAN+U (U = 2.5 eV on Fe)", "starting_structure": "a measured one from the Crystallography Open Database"}, "values": {"electron_mass_mₑ": "over 50", "electron_masses_by_direction_mₑ": {"in the ab plane": "over 50", "along c": "over 50"}, "electron_density_of_states_mass_mₑ": 21, "effective_density_of_conduction_states_at_300_K_per_cm3": 2.4e+21, "distance_to_the_next_conduction_band_of_its_spin_eV": 0.0, "hole_mass_mₑ": 17, "hole_masses_by_direction_mₑ": {"in the ab plane": 28, "along c": 9.7}, "hole_density_of_states_mass_mₑ": 17, "effective_density_of_valence_states_at_300_K_per_cm3": 1.7e+21, "distance_to_the_next_valence_band_of_its_spin_eV": 0.0}, "ground_state": {"method": "r²SCAN+U", "program": "dft", "energy_above_hull_meV_per_atom": 0, "magnetic_order": "antiferromagnetic"}, "notes_on_the_results": {"notes": ["Electrons: 100 mₑ in the ab plane and 93 along c, with a harmonic mean of 99. Their density-of-states mass, with all bands and valleys, is 21.1 mₑ. At the edge's own wavevector, the next band of its spin lies 0.04 eV higher. Among the states within 0.1 eV of the edge, that vertical distance falls to zero.", "The magnetic cell is twice as large as the crystal's primitive cell. That folds the bands, so the next band can be the same one, brought from another wavevector.", "The remaining notes are on the crystal's structure and ground state.", "A non-collinear magnetic order, of which none was calculated, is likely to be lower.", "In its magnetic order, a distortion shifts atoms by up to 0.06 Å, which is averaged out in the structure that is given."], "on_the_method": {"known_error": "We have no test on magnets or on bands as narrow as its electrons' and holes', whose masses depend strongly on the functional and the U, and whose real carriers often hop as small polarons."}}, "run_times": {"this_property": ["r²SCAN+U single point with band energies, 7 runs (52 atoms, 108 k-points, spin-polarised): from 2.1 min (bands at 35 k-points) to 4.6 min (bands at 160 k-points) on 16 vCPUs (AMD EPYC), summing to 26 min.", "BoltzTraP2, band interpolation and Boltzmann transport (52 atoms, 32 bands, 247 irreducible k-points): 7 s on 4 vCPUs (Intel Xeon).", "Together these used 7.0 vCPU-hours."]}}